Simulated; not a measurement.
{"formula": "Cs3NpS4", "space_group": "Cmmm", "property": "altermagnetism and spin splitting", "method": {"name": "r²SCAN+rVV10", "program": "dft", "known_error": "Its classing of a given order agreed with a second analysis for all 137 antiferromagnets in our tests, so it is as sure as the calculated order and structure."}, "notes": ["These values belong to the calculated collinear order, which may well not be the real one, and another order would have others.", "The values leave out spin–orbit coupling.", "The remaining notes are on the crystal's structure and ground state.", "A partly filled 5f shell has several states in r²SCAN, and a calculation can end in one that is up to 0.1 eV per atom above the lowest, with another gap and another ranking of the magnetic orders.", "The moments on neptunium are the spins alone, without the orbital moment, which opposes the spin and is usually as large or larger. The real moments on neptunium, and their order, may be quite different, or they may vanish.", "r²SCAN puts the filled 5f levels of neptunium too high and the empty ones too low, so the real gap may be much wider than r²SCAN's.", "r²SCAN+rVV10 can choose the wrong magnetic order, or give one to a crystal that really has none."], "values": {"is_altermagnet": false, "largest_spin_moment_within_a_sphere_μB": 2.38}, "structure": {"cell": {"a": 9.516, "b": 13.71, "c": 4.236}, "sites": [["Cs", "2a", 0, 0, 0], ["Cs", "4f", 0.25, 0.25, 0.5], ["Np", "2b", 0.5, 0, 0], ["S", "4h", 0.3106, 0, 0.5], ["S", "4i", 0, 0.3189, 0]], "relaxed_in": "r²SCAN+rVV10", "starting_structure": "a calculated one from the Alexandria database"}, "ground_state": {"method": "r²SCAN+rVV10", "program": "dft", "energy_above_hull_meV_per_atom": 78, "magnetic_order": "antiferromagnetic"}, "notes_on_the_results": {"notes": ["In the calculated order, spins are parallel out to 4.24 Å, and opposed in 3/4 of the Np–Np pairs at 8.34 Å and in none at 8.47 Å. The real crystal's pattern can be another.", "It isn't an altermagnet, since a translation takes one spin's atoms to the other's, which makes the two spins' bands the same at every k-point. None of the orders that were searched is one."]}}